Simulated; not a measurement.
{"formula": "CsPbI3", "space_group": "Pnma", "property": "relaxed structure and ground state", "method": {"name": "r²SCAN", "program": "ABINIT 10.8.3", "in_general": "The crystal is relaxed with density functional theory in ABINIT, a plane-wave PAW code, using r²SCAN, a meta-GGA functional, with spin. DFT starts from a learned potential's guess (PET-MAD or PET-OMat) where that lies near the starting structure, and from the starting structure too where the guess goes far. A few collinear magnetic orders are tried wherever a moment survives, and the relaxation keeps the starting symmetry unless such an order lowers it. All this is at 0 K, for perfectly ordered crystals, without zero-point energy, spin–orbit coupling, a Hubbard U or long-range dispersion forces. ABINIT's PAW files are the JTH set, which was made with PBE.", "caveats": ["Spin–orbit coupling, which is left out, may narrow this gap. In our tests on 186 insulators with lead, pooled over methods from PBE and r²SCAN to hybrids and G₀W₀, it took 0.3 eV off the gap in the median, and up to 1.4.", "Two forms have this group. This is the yellow one, and the black perovskite is calculated apart."]}, "structure": {"cell": {"a": 10.675, "b": 4.851, "c": 18.028}, "sites": [["Cs", "4c", 0.0811, 0.25, 0.1719], ["Pb", "4c", 0.3384, 0.25, 0.9394], ["I", "4c", 0.2031, 0.25, 0.7873], ["I", "4c", 0.3363, 0.25, 0.5018], ["I", "4c", 0.4709, 0.25, 0.1115]], "relaxed_in": "r²SCAN", "starting_structure": "a measured one from the Crystallography Open Database", "before_relaxation": {"space_group": "Pnma", "cell": {"a": 10.45, "b": 4.796, "c": 17.76}, "sites": [["Cs", "4c", 0.0843, 0.25, 0.1709], ["Pb", "4c", 0.3397, 0.25, 0.938], ["I", "4c", 0.2009, 0.25, 0.7872], ["I", "4c", 0.3367, 0.25, 0.5016], ["I", "4c", 0.4681, 0.25, 0.1145]]}}, "values": {"volume_Å3_per_atom": 46.68, "density_g_per_cm3": 5.13, "formation_energy_eV_per_atom": -1.214, "band_gap_eV": 2.88, "least_direct_gap_eV": 2.92, "magnetic_order": "none"}, "measured": ["Measured at 295 K: a = 10.450 Å, b = 4.796 Å and c = 17.760 Å (Straus et al., Journal of the American Chemical Society, 2019; COD 4127358). The relaxed volume is 4.9% larger. In the measured cell, the relaxed fractional coordinates put every atom within 0.07 Å of its measured place."], "notes_on_the_results": {"notes": ["Relaxed CsPbI₃: space group Pnma, 20 atoms in the primitive cell, 46.68 Å³ per atom, 5.13 g/cm³", "Neighbours: Cs has 9 I at 3.94 to 4.30 Å. Pb has 6 I at 3.10 to 3.41 Å [PbI₆ octahedron, uneven bonds, angles 84 to 96°]. I1 has 1 Pb at 3.10 Å and 4 Cs (2 at 3.94 and 2 at 3.95 Å). I2 has 2 Pb at 3.26 Å (96° apart) and 3 Cs (2 at 4.01 and 1 at 4.08 Å). I3 has 3 Pb (2 at 3.30 and 1 at 3.41 Å) and 2 Cs at 4.08 and 4.30 Å.", "Formation energy: −1.214 eV per atom, from bcc Cs (space group Im-3m), fcc Pb (space group Fm-3m) and solid I₂ (space group Cmce).", "Magnetism: no moments survive from a start with parallel spins.", "Band gap (r²SCAN): 2.88 eV, indirect, from a point near k = (0, 0.17, 0) to the zone-boundary point k = (0.5, 0, 0.5). The least direct gap is 2.92 eV, at a point near k = (0.4, 0, 0). Spin–orbit coupling, which is left out, may narrow this gap. In our tests on 186 insulators with lead, pooled over methods from PBE and r²SCAN to hybrids and G₀W₀, it took 0.3 eV off the gap in the median, and up to 1.4. Here k is in the reciprocal axes of the conventional cell."]}, "run_times": {"this_calculation": ["ABINIT, r²SCAN single point (20 atoms, 6 k-points, spin-polarised, light settings): 8.9 min on 16 vCPUs (AMD EPYC).", "The learned potential PET-OMat, finite-difference Hessian to precondition DFT's relaxation, 2 runs (20 atoms): 13 to 14 s each on 4 vCPUs (AMD EPYC).", "ABINIT, r²SCAN relaxation, 2 runs (20 atoms, 3 steps): 15 min (6 k-points) and 39 min (30 k-points) on 16 vCPUs (AMD EPYC).", "ABINIT, r²SCAN single point with band energies (20 atoms, 12 k-points, bands at 85 k-points): 25 min on 16 vCPUs (AMD EPYC).", "Together these used 23 vCPU-hours."]}}